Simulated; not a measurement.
{"formula": "Ti9Zn2Al", "space_group": "P4/mmm", "property": "relaxed structure and formation energy", "method": {"name": "r²SCAN", "program": "dft", "known_error": "On alloys and other crystals with few anions or none in our tests, it missed measured formation enthalpies by 0.05 eV per atom and volumes by 1.5% on average. Its competing phases and elements may have used any of our builds. Put on one zero, their energies agreed within 0.13 meV per atom in nine of ten, but about one magnetic run in fifty ended in another state."}, "notes": ["A learned potential took the relaxation's first steps, and DFT finished it. No distortion of lower symmetry was looked for, except any that an order of spins or orbitals brings, so the crystal may be unstable against one.", "The hull is built from a list of measured and predicted phases of these elements, in the same method. Most of those were relaxed by a learned potential and then loosely by DFT, which in a few left the potential's cell as it was.", "In our tests the cohesive energies of 22 transition metals missed by 0.4 eV per atom on average, and a compound carries its elements' errors in proportion.", "The states at the Fermi level are averaged over about 0.1 eV.", "A label such as Ti1 counts that element's sites, in the structure's order.", "The formation energy is relative to ω-Ti (lower in r²SCAN than its usual form), hcp Zn and fcc Al.", "Our list of phases has no other structure of this formula, so none was compared."], "caution": "Some of these results are doubtful; see the notes after them.", "structure": {"cell": {"a": 4.025, "c": 12.034}, "sites": [["Ti", "1a", 0, 0, 0], ["Ti", "2e", 0, 0.5, 0.5], ["Ti", "2g", 0, 0, 0.336], ["Ti", "4i", 0, 0.5, 0.1678], ["Zn", "2h", 0.5, 0.5, 0.3348], ["Al", "1c", 0.5, 0.5, 0]], "relaxed_in": "r²SCAN", "before_relaxation": {"source": "a calculated one from the Alexandria database", "space_group": "P4/mmm", "cell": {"a": 4.025, "c": 12.073}, "sites": [["Ti", "1a", 0, 0, 0], ["Ti", "2e", 0, 0.5, 0.5], ["Ti", "2g", 0, 0, 0.3352], ["Ti", "4i", 0, 0.5, 0.167], ["Zn", "2h", 0.5, 0.5, 0.3344], ["Al", "1c", 0.5, 0.5, 0]]}}, "values": {"formation_energy_eV_per_atom": -0.165, "energy_above_hull_meV_per_atom": 24, "cohesive_energy_eV_per_atom": 4.22, "band_gap_eV": 0.0, "states_at_fermi_level_per_eV_per_atom": 0.98, "unenhanced_sommerfeld_coefficient_mJ_per_K2_per_mol_of_atoms": 2.32, "density_g_per_cm3": 5.01, "volume_Å3_per_atom": 16.25, "magnetic_order": "antiferromagnetic", "kind_of_order_is_decided_in_this_method": true, "net_moment_μB_per_formula_unit": 0.0, "dimensions_of_bonding": 3, "is_polar": false, "nearest_neighbours_Å": {"Ti–Ti": 2.82, "Ti–Zn": 2.83, "Ti–Al": 2.85}, "neighbours": {"Ti1": "4 Al at 2.85 Å and 8 Ti at 2.85 Å [cuboctahedron]", "Ti2": "8 Ti (4 at 2.82 and 4 at 2.85 Å) and 4 Zn at 2.83 Å [cuboctahedron]", "Ti3": "8 Ti (4 at 2.82 and 4 at 2.85 Å) and 4 Zn at 2.85 Å [cuboctahedron]", "Ti4": "2 Zn at 2.84 Å, 8 Ti at 2.85 Å and 2 Al at 2.85 Å [cuboctahedron]", "Zn": "12 Ti (4 at 2.83, 4 at 2.84 and 4 at 2.85 Å) [cuboctahedron]", "Al": "12 Ti at 2.85 Å [cuboctahedron]"}, "shortest_distances_of_other_pairs_Å": {"Zn–Zn": 3.98}, "lowest_mixture_of_other_formulas": [{"formula": "Ti2Zn", "space_group": "I4/mmm", "share_of_atoms": 0.5, "formation_energy_eV_per_atom": -0.18, "structure_is_from": "the Materials Project"}, {"formula": "Ti3Al", "space_group": "P6_3/mmc", "share_of_atoms": 0.333, "formation_energy_eV_per_atom": -0.296, "structure_is_from": "the Materials Project"}, {"formula": "Ti", "share_of_atoms": 0.167}], "energy_above_that_mixture_meV_per_atom": 24}, "notes_on_the_results": {"notes": ["DFT often gives a metal weak moments that the real one lacks, so this one's may not be real."]}, "run_times": {"relaxation_and_ground_state": ["The learned potential PET-MAD, first guess at the structure, which DFT may not use (12 atoms): 12 s on 4 vCPUs (AMD EPYC).", "r²SCAN single point, 13 runs (12 atoms): from 12 s (144 k-points, light settings) to 69 s (144 k-points, spin-polarised, light settings) on 4 vCPUs (AMD EPYC), summing to 6.8 min.", "r²SCAN single point, 2 runs (12 atoms, 432 k-points, spin-polarised): 22 to 26 s each on 16 vCPUs (AMD EPYC).", "r²SCAN relaxation, 4 runs (12 atoms): from 10 s (243 k-points, 5 steps) to 35 s (432 k-points, spin-polarised, 4 steps) on 16 vCPUs (AMD EPYC), summing to 84 s.", "r²SCAN single point with band energies (12 atoms, 432 k-points, bands at 203 k-points, spin-polarised): 39 s on 16 vCPUs (AMD EPYC).", "Together these used 74 vCPU-minutes."]}}